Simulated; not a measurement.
{"formula": "Ag8AuZn2", "space_group": "C2/m", "property": "optical response and colour of a metal", "method": {"name": "r²SCAN", "program": "dft", "known_error": "In our tests on 21 metals, its reflectance near 633 nm missed the measured one by 4 percentage points in the median, but by 19 to 28 in copper, TiN and AuAl₂, and in an earlier test by 38 in VN."}, "notes": ["The spectrum is that of independent particles, without local fields or spin–orbit coupling. The free electrons' damping isn't calculated, but taken as 0.1 eV. The transitions between bands are smeared by 0.1 eV, and their lifetimes, which would smooth peaks and dips, are left out.", "A reflectance is a flat surface's at normal incidence, and the colour is that of its mirror reflection in daylight. They and ε are means over polarisations. The film is free-standing and has that mean ε, and the sunlight is AM1.5G. The sphere is far smaller than the wavelength, and a value for a range is a mean over photon energy.", "r²SCAN puts the filled d bands of Ag too high, so any transitions from them begin too low, in a true metal by some tenths of an eV.", "The lowest plasmon is taken as the first energy at which ε₁ rises through zero with an ε₂ under 2, or under 5 if that zero is sharp."], "values": {"unscreened_plasma_energy_of_free_electrons_eV": 8.07, "least_unscreened_plasma_energy_over_polarisations_eV": 7.52, "polarisation_of_plasmon_and_onset": "in the direction in which the crystal conducts best", "lowest_plasmon_eV": null, "interband_onset_eV": null, "reflectance_percent": {"450 nm": 65, "550 nm": 92, "633 nm": 94, "650 nm": 94}, "permittivity_at_633_nm": {"ε1": -19, "ε2": 2.8}, "interband_ε2": {"0.5 eV": 103, "0.75 eV": 29, "1 eV": 12, "1.25 eV": 5.6, "1.5 eV": 3.4, "2 eV": 1.8, "3 eV": 3.8, "5 eV": 3.9}, "plasmonic_quality_−ε1/ε2_at_633_nm": 6.7, "colour_CIELAB": {"L*": 96, "a*": -6, "b*": 17, "C*": 18}, "sunlight_absorbed_by_an_opaque_piece_percent": 11, "daylight_through_a_10_nm_film_percent": 53, "width_of_hyperbolic_range_eV": 0.0, "absorption_of_a_small_sphere_in_water_um2_per_um3": {"400 to 700 nm": 35, "700 to 1350 nm": 0.65}, "mean_interband_ε2_from_800_to_2500_nm": 22}, "structure": {"cell": {"a": 14.647, "b": 4.031, "c": 6.474, "beta": 105.76}, "sites": [["Ag", "4i", 0.0906, 0, 0.4492], ["Ag", "4i", 0.1832, 0, 0.9099], ["Ag", "4i", 0.2716, 0, 0.3655], ["Ag", "4i", 0.4539, 0, 0.269], ["Au", "2a", 0, 0, 0], ["Zn", "4i", 0.3642, 0, 0.8208]], "relaxed_in": "r²SCAN", "starting_structure": "a calculated one from the Alexandria database"}, "ground_state": {"method": "r²SCAN", "program": "dft", "energy_above_hull_meV_per_atom": 21, "magnetic_order": "none"}, "notes_on_the_results": {"notes": ["The free electrons' plasma energy is 8.07 eV (8.5 at 31° from a, 8.2 along b and 7.5 at 47° from c). The plasmon is given for light polarised in the direction in which the crystal conducts best. That polarisation's ε₁ first rises through zero at 6.83 eV, but with an ε₂ of 2.5 that is too damped to count as a plasmon. With such a loss a zero counts only if its width is under a fifth of its energy, and this one's width is more than that energy. That polarisation has no plasmon up to 22 eV.", "Up to 8 eV, the mean ε₂ of the transitions between bands has a local peak of 4.9 at 4.3 eV. For light polarised in the direction in which the crystal conducts best, the ε₂ of the transitions between bands is already over 1 at 0.3 eV, the lowest energy that is looked at, so no onset is given.", "The absorption of a small sphere of it in water has no strong, clear peak between 0.5 and 5 eV, but rises to 105 μm² per μm³ by 5 eV. The sphere's plasmon needs ε₁ near −3.5 and a small ε₂.", "From 6.83 eV to 7.01 eV, ε₁ is negative for one polarisation and positive for another. But to count as hyperbolic it has to be larger in size than ε₂ in both, and no such range is 0.05 eV wide. Within that stretch it comes nearest at 6.94 eV, where ε is −0.05 + 2.4i along b and 0.06 + 2.4i at 24° from a."]}, "run_times": {"this_property": ["r²SCAN single point with independent-particle optics (11 atoms, 405 k-points, 155 bands, k·p interpolation between the k-points): 78 s on 16 vCPUs (AMD EPYC)."]}}